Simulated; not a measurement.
{"formula": "CuNiFe4O8", "space_group": "C2/m", "property": "surface energy and band edges", "of": {"face": "(1 0 0)", "terminations": ["half a plane of Fe, with 2 O at 0.89 Å beneath it as cut", "half a plane of Fe, with O at 0.98 Å beneath it as cut"]}, "method": {"name": "r²SCAN+U (U = 2.4 eV on Ni and 2.5 eV on Fe) on a slab", "program": "dft"}, "notes": ["The cut leaves half of one plane on each side, and a face that ends in a whole plane can have very different values.", "The cut breaks 11.7 Fe–O (1.87 to 2.04 Å), 2.9 Cu–O (2.31 Å) and 2.9 Ni–O (2.10 Å) bonds per nm², for the two new faces together.", "The slab's two sides differ, so its energy and stress are their means, and any pair of numbers is in the order of the terminations.", "With a U, the d or f electrons at a face may have several states, and no other was sought.", "The slab is bare and stoichiometric. A learned potential (PET-OMat) chose its cut.", "The remaining notes are on the crystal's structure and ground state.", "r²SCAN binds monovalent Cu in oxides too weakly against divalent Cu and the metal, by about 0.1 eV for each Cu atom in our test against measurement. So it makes Cu₂O unstable against CuO and Cu, though the real one is stable.", "r²SCAN+U can choose the wrong magnetic order, or give one to a crystal that really has none."], "caution": "Some of these results are doubtful; see the notes after them.", "structure": {"cell": {"a": 10.383, "b": 5.872, "c": 5.84, "beta": 124.52}, "sites": [["Cu", "2a", 0, 0, 0], ["Ni", "2c", 0, 0, 0.5], ["Fe", "4e", 0.25, 0.25, 0], ["Fe", "4i", 0.3843, 0, 0.6388], ["O", "4i", 0.2452, 0, 0.7548], ["O", "4i", 0.2695, 0, 0.2504], ["O", "8j", 0.0119, 0.2356, 0.7718]], "relaxed_in": "r²SCAN+U (U = 2.4 eV on Ni and 2.5 eV on Fe)", "starting_structure": "a calculated one from the Materials Project", "slab": {"atoms": 140, "thickness_A": 21.4, "surface_cell": {"a": 8.28, "b": 8.28, "gamma": 89.7}}}, "values": {"mean_surface_energy_J_per_m2": null, "ionisation_energy_eV": null, "electron_affinity_eV": null}, "ground_state": {"method": "r²SCAN+U", "program": "dft", "energy_above_hull_meV_per_atom": 20, "magnetic_order": "ferrimagnetic"}, "notes_on_the_results": {"notes": ["As cut, the slab has an electric field inside, from a polar cut or from charge that passes between its sides, and it wasn't relaxed. Another termination of this face needn't have one. Such a field tilts a slab's levels, and makes its energy depend on its thickness. So its figures are unreliable, and none is given as a value.", "The remaining notes are on the crystal's structure and ground state.", "The crystal has moments on Cu, which has no U, and in our tests on such compounds the gap in r²SCAN+U was typically a third of HSE06's."], "on_the_method": {"known_error": "None applies, since it gives no value."}}, "run_times": {"this_property": ["The learned potential PET-OMat, first guess at the structure, which DFT may not use (14 atoms): 11 s on 4 vCPUs (AMD EPYC).", "The learned potential PET-OMat, screening and relaxations of candidate slabs, 3 runs (at most 96 atoms): from 1.8 min (1 face) to 3.9 min (12 faces) on 16 vCPUs (Intel Xeon), summing to 8.8 min.", "r²SCAN+U single point, 28 runs (spin-polarised): from 13 s (14 atoms, 200 k-points) to 35 min (140 atoms, 60 k-points, cell with vacuum) on 16 vCPUs, summing to 2.9 h.", "r²SCAN+U single point, 4 runs (140 atoms, spin-polarised, cell with vacuum): from 21 min (49 k-points) to 58 min (60 k-points) on 32 vCPUs, summing to 2.5 h.", "r²SCAN+U relaxation in a fixed cell, 13 runs (spin-polarised, cell with vacuum): from 53 s (42 atoms, 16 k-points, 6 steps) to 20 min (140 atoms, 28 k-points, 6 steps) on 16 vCPUs, summing to 75 min.", "r²SCAN+U relaxation in a fixed cell (140 atoms, 28 k-points, spin-polarised, cell with vacuum, 7 steps): 38 min on 32 vCPUs (Intel Xeon).", "HSE06 single point, 4 runs (spin-polarised): from 26 s (14 atoms, 48 k-points) to 18 min (42 atoms, 16 k-points, cell with vacuum) on 16 vCPUs (Intel Xeon), summing to 35 min.", "HSE06 single point, 2 runs (84 atoms, 8 k-points, spin-polarised, cell with vacuum): 20 to 28 min each on 32 vCPUs (Intel Xeon).", "r²SCAN+U single point with band energies, 2 runs (14 atoms, bands at 1 k-point, spin-polarised): 11 s (48 k-points) and 37 s (5×5×5 k-mesh) on 4 vCPUs (Intel Xeon).", "r²SCAN+U single point with band energies (70 atoms, 25 k-points, bands at 28 k-points, spin-polarised, cell with vacuum): 8.0 min on 16 vCPUs (Intel Xeon).", "Together these used 204 vCPU-hours.", "These runs were for 6 cuts of its faces together."]}}